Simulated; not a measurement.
{"formula": "SiBCNH3Cl5", "space_group": "P2_1/m", "property": "band gap under pressure", "method": {"name": "r²SCAN+rVV10, from cells of slightly less and more volume with the shape and atoms relaxed, at 0 K", "program": "dft", "known_error": "In our tests of r²SCAN on nine mostly stiff crystals without moments, the gap's dE/d ln V was on average 1.0 eV from the measured one and its dE/dP 7 meV per GPa, though a soft crystal's error per GPa can be many times that."}, "notes": ["Its molecules, chains or layers are only weakly bound to one another, so the modulus, and any slope per GPa, is rough.", "The remaining notes are on the crystal's structure and ground state.", "In a crystal of molecules, the gap in r²SCAN+rVV10 was typically 35 to 45% narrower than by G₀W₀ in our tests."], "caution": "Some of these results are doubtful; see the notes after them.", "structure": {"cell": {"a": 7.065, "b": 6.736, "c": 8.899, "beta": 94.73}, "sites": [["Si", "2e", 0.2201, 0.25, 0.1524], ["B", "2e", 0.0976, 0.25, 0.4361], ["C", "2e", 0.8428, 0.25, 0.2276], ["N", "2e", 0.048, 0.25, 0.2794], ["H", "2e", 0.8229, 0.25, 0.1052], ["H", "4f", 0.2248, 0.6183, 0.7301], ["Cl", "2e", 0.0999, 0.25, 0.9364], ["Cl", "2e", 0.3352, 0.25, 0.514], ["Cl", "2e", 0.919, 0.25, 0.5643], ["Cl", "4f", 0.3865, 0.0044, 0.1755]], "relaxed_in": "r²SCAN+rVV10", "starting_structure": "a measured one from the Crystallography Open Database"}, "values": {"gap_slope_with_pressure_meV_per_GPa": -106, "gap_slope_with_log_volume_eV": 1.08, "least_direct_gap_slope_with_log_volume_eV": 0.43, "hydrostatic_bulk_modulus_GPa": 10.2}, "ground_state": {"method": "r²SCAN+rVV10", "program": "dft", "energy_above_hull_meV_per_atom": 112, "band_gap_eV": 5.34, "magnetic_order": "none"}, "notes_on_the_results": {"notes": ["With 2% less and more volume (steps of 0.02 in ln V), and the shape and atoms relaxed, the pressure changes by +0.23 and −0.18 GPa, which is a bulk modulus of 10.2 GPa. Each 1% of volume changes a by 0.40%, b by 0.37% and c by 0.24%, and the angles too.", "The r²SCAN+rVV10 gap changes by −23 meV when squeezed and by +21 meV when stretched, so dE/d ln V is 1.08 eV and dE/dP is −105.9 meV per GPa.", "The least direct gap changes by −9 meV when squeezed and by +8 meV when stretched, so its dE/d ln V is 0.43 eV and its dE/dP is −42.0 meV per GPa.", "In this method a strain lowers the structure's energy, so it is mechanically unstable, and these results are for it with its symmetry kept.", "A slope of under 1 eV in the volume is within the method's error, so even its sign is unsure."]}, "run_times": {"this_property": ["r²SCAN+rVV10 relaxation in a fixed cell, 9 runs (24 atoms, 96 k-points): from 7 s (1 step) to 30 s (6 steps) on 16 vCPUs, summing to 2.8 min.", "r²SCAN+rVV10 single point with band energies, 3 runs (24 atoms, 24 k-points, bands at 36 k-points): 7 to 8 s each on 16 vCPUs (AMD EPYC), summing to 22 s.", "Together these used 50 vCPU-minutes."]}}